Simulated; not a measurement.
{"formula": "C8H8ClCuN2", "space_group": "P-1", "property": "orbital make-up of the electronic states", "method": {"name": "r²SCAN+rVV10, with Löwdin's projections of the states", "program": "our DFT code", "known_error": "In our tests on 61 crystals, our DFT code and VASP agreed within 0.05 eV on a centre and 1 point on a share nine times in ten, but another choice of orbitals often changes a share by 10 to 60% of itself, and typically moves a centre by 0.1 eV, or by 0.3 for an early metal's d and 0.7 for a metal's p."}, "notes": ["Our DFT code projects the states on free atoms' orbitals, made orthogonal by Löwdin's method, and our own script averages over energy, so counts and shares are approximate.", "A shell's centre is the mean energy of the middle 80% of its filled states, over all its element's atoms, and its marks are the means around their 10% and 90% points. Its count includes its share of the bonds, so a formally empty shell has one too.", "Energies are from the valence-band top, and states are counted down to −12 eV. A shell may have gaps between its marks, so its centre is a mean and needn't be a level. Weight in a distant band can pull a mark far out, and the centre too.", "The shares of the highest filled and the lowest empty state are means over any states that are degenerate with them. Those within 0.3 eV can differ, since a flatter band nearby can outweigh that state.", "The rest of the states lies in shells that aren't named, such as most elements' outer s, or in no orbital, as between the atoms. Most metals' empty p shells aren't projected on, so their neighbours' counts and shares take in part of that weight.", "The remaining notes are on the crystal's structure and ground state.", "r²SCAN binds monovalent Cu in halides too weakly against divalent Cu and the metal, by 0.3 to 0.5 eV for each Cu atom in our tests against measurement. So it makes the real CuCl, CuBr and CuI unstable, and halides with less Cu too stable.", "r²SCAN+rVV10 puts Cu's and Ag's filled d levels too high, so such a compound's gap is typically 0.6 to 1.1 eV too narrow, and can close."], "caution": "Some of these results are doubtful; see the notes after them.", "values": {"filled_shells": {"N 2p": {"electrons_per_atom": 3.7, "centre_eV": -6.47, "lower_mark_eV": -11.2, "upper_mark_eV": -2.5}, "H 1s": {"electrons_per_atom": 0.6, "centre_eV": -6.51, "lower_mark_eV": -10.5, "upper_mark_eV": -4.1}, "Cu 3d": {"electrons_per_atom": 9.7, "centre_eV": -0.75, "lower_mark_eV": -2.4, "upper_mark_eV": -0.3}, "C 2p": {"electrons_per_atom": 2.8, "centre_eV": -5.61, "lower_mark_eV": -10.0, "upper_mark_eV": -1.6}, "Cl 3p": {"electrons_per_atom": 5.6, "centre_eV": -3.01, "lower_mark_eV": -4.5, "upper_mark_eV": -1.4}}, "shares_within_0.3_eV_of_the_valence_band_top_percent": {"Cu 3d": 66, "Cl 3p": 17, "N 2p": 4, "C 2p": 3, "the rest": 9}, "shares_within_0.3_eV_of_the_conduction_band_bottom_percent": {"C 2p": 80, "N 2p": 8, "H 1s": 4, "Cu 3d": 1, "the rest": 7}, "shares_of_the_highest_filled_state_percent": {"Cu 3d": 66, "Cl 3p": 21, "N 2p": 3, "C 2p": 2, "the rest": 9}, "shares_of_the_lowest_empty_state_percent": {"C 2p": 81, "N 2p": 7, "H 1s": 3, "the rest": 9}}, "structure": {"cell": {"a": 6.979, "b": 7.355, "c": 9.464, "alpha": 113.62, "beta": 97.05, "gamma": 102.53}, "sites": [["N", "2i", 0.1234, 0.2431, 0.9916], ["N", "2i", 0.2061, 0.4817, 0.9058], ["H", "2i", 0.0664, 0.0543, 0.6374], ["H", "2i", 0.0832, 0.7751, 0.3528], ["H", "2i", 0.1517, 0.9703, 0.287], ["H", "2i", 0.2067, 0.5516, 0.8314], ["H", "2i", 0.291, 0.3476, 0.315], ["H", "2i", 0.3857, 0.0358, 0.6039], ["H", "2i", 0.4809, 0.8868, 0.1174], ["H", "2i", 0.479, 0.2997, 0.5055], ["Cu", "1a", 0, 0, 0], ["Cu", "1g", 0, 0.5, 0.5], ["C", "2i", 0.0254, 0.8592, 0.2932], ["C", "2i", 0.0982, 0.286, 0.8676], ["C", "2i", 0.256, 0.4213, 0.1163], ["C", "2i", 0.3091, 0.5735, 0.0623], ["C", "2i", 0.3329, 0.4638, 0.2725], ["C", "2i", 0.4395, 0.7703, 0.1598], ["C", "2i", 0.4626, 0.6609, 0.3711], ["C", "2i", 0.4852, 0.1889, 0.6843], ["Cl", "2i", 0.1965, 0.7426, 0.7069]], "relaxed_in": "r²SCAN+rVV10", "starting_structure": "a measured one from the Crystallography Open Database"}, "ground_state": {"method": "r²SCAN+rVV10", "program": "our DFT code", "energy_above_hull_meV_per_atom": 170, "magnetic_order": "none"}, "notes_on_the_results": {"notes": ["What a shell has below the lowest energy that is counted, as in the 2s bands of N, O and F, is left out, so its count can be short. That limit may run through a band here, so the marks and centres of N 2p and H 1s may depend on it.", "The remaining notes are on the crystal's structure and ground state.", "Its volume ends 7% smaller than in the measured structure from which it began. The calculation leaves out thermal and zero-point expansion."]}, "run_times": {"this_property": ["Our DFT code, r²SCAN+rVV10 single point with density of states (40 atoms, 48 k-points, 504-point k-mesh for the density of states): 92 s on 16 vCPUs (AMD EPYC)."]}}